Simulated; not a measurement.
{"formula": "La3Pd4Al7", "space_group": "C2/m", "property": "plasma frequency and Fermi velocity", "method": {"name": "r²SCAN", "program": "The DFT code and BoltzTraP2 26.3.1", "known_error": "In our tests on 28 metals, its plasma frequencies missed the measured ones by 13% in the median and were mostly too high, most of all in the magnets Fe and FeSn, at 1.7 and 2.6 times the measured."}, "notes": ["BoltzTraP2 interpolated the bands from 1566 irreducible k-points. The sums over the Fermi surface are at 300 K, without spin–orbit coupling. The plasma frequency is Drude's, unscreened. All electrons are taken to have one mean free path λ, which isn't calculated. Correlations that make electrons heavier are left out."], "values": {"plasma_frequency_eV": 2.84, "rms_fermi_velocity_1e5_m_per_s": 3.76, "resistivity_times_mean_free_path_1e-16_ohm_m2": 24.9, "lowest_plasma_frequency_eV": 1.94, "highest_plasma_frequency_eV": 3.8, "resistivity_times_mean_free_path_along_best_axis_1e-16_ohm_m2": 15.2, "resistivity_times_mean_free_path_along_worst_axis_1e-16_ohm_m2": 47.4}, "structure": {"cell": {"a": 15.838, "b": 4.389, "c": 9.645, "beta": 124.09}, "sites": [["La", "2a", 0, 0, 0], ["La", "4i", 0.3067, 0, 0.3066], ["Pd", "4i", 0.1169, 0, 0.8435], ["Pd", "4i", 0.3402, 0, 0.7124], ["Al", "2c", 0, 0, 0.5], ["Al", "4i", 0.1474, 0, 0.4205], ["Al", "4i", 0.3195, 0, 0.9794], ["Al", "4i", 0.4963, 0, 0.7055]], "relaxed_in": "r²SCAN", "starting_structure": "a calculated one from the Alexandria database"}, "ground_state": {"method": "r²SCAN", "program": "dft", "energy_above_hull_meV_per_atom": 48, "magnetic_order": "none"}, "notes_on_the_results": {"notes": ["The plasma frequency is 3.80 eV along b, 2.46 at 3° from a and 1.94 at 3° from the normal to the ab plane, with a root mean square of 2.84. On their own k-mesh, these sums have 0.43 states per eV and atom at the Fermi level.", "The resistivity times λ is 15.2 × 10⁻¹⁶ Ω m² along b, 29.5 along a and 47.4 normal to the ab plane, with a harmonic mean of 24.9."]}, "run_times": {"this_property": ["r²SCAN single point with band energies, 8 runs (14 atoms, 160 k-points): from 12 s (bands at 85 k-points) to 53 s (bands at 783 k-points) on 16 vCPUs, summing to 3.8 min.", "BoltzTraP2, band interpolation and Boltzmann transport, 4 runs (14 atoms, 8 bands): from 3 s (221 irreducible k-points) to 13 s (1,566 irreducible k-points) on 4 vCPUs (AMD EPYC), summing to 25 s.", "Together these used 62 vCPU-minutes."]}}